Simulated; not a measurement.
{"fragment": "RuHOF3", "formula": "RuHOF3", "face": "Ru(0001)", "about": "Part of a network of reactions for the thermal atomic layer deposition of Ru on itself. The slab was cut from the crystal at rev-vdW-DF2's lattice (a = 2.711, c = 4.276 Å), and is 6.4 Å thick, with its lowest 50% of atoms held. In rev-vdW-DF2's tests of this slab with Cl, CO and an adatom, a finer k-mesh than the energies' moved an energy of adsorption by up to 0.01 eV (0.5%), a wider cell (where the site was the same) by 0.01 eV (0.6%), and more held layers by 0.07 eV (3.3%), where the percentages are of those energies' mean size.", "method": "Plane-wave PAW DFT. rev-vdW-DF2 made the structures and vibrations, from starts that learned potentials proposed, and r²SCAN+rVV10, optB88-vdW and RPBE are single points on those structures. optB88-vdW is close kin to rev-vdW-DF2, so their agreement shows little, and RPBE has no dispersion, so it binds large fragments too weakly. A star marks what is adsorbed. Each fragment is alone in its cell on a clean face, where a film that grows is crowded and rough. Energies are electronic, with no zero-point energy unless they say so. The slab is Ru64, with its lowest 32 atoms held, in a cell of 1.02 nm² by 22.5 Å, with a dipole correction. Its k-mesh is 2×2 shifted for structures and 3×3 shifted for energies, which are extrapolated from a Gaussian smearing of 0.2 eV. Each energy had a search for lower electronic states. rev-vdW-DF2's also tested for a magnet, and the other methods have spin only where it found one. Free molecules and solids were relaxed in rev-vdW-DF2 too, in cells and meshes of their own, and each method has one cutoff for them and the slab. Atoms count as bonded within 1.22 times the sum of their covalent radii plus 0.1 Å, and hollows of different stacking aren't told apart. Wavenumbers are with the slab held still, so by the reduced mass the stretch of a bond to one of its atoms is too low, by up to about half where that atom is much the lighter.", "search": "The learned potential PET-MAD relaxed 112 starts, which were made by docking it at random sites. It then tried 96 changes to the lowest. Another learned potential relaxed 144 more starts. DFT relaxed 5 of the proposed structures.", "known_errors": ["Against 9 binding energies of H, O and small molecules on Ru, Rh and Ir, derived from measurements, the mean absolute error was 0.33 eV (29% of the mean size) in rev-vdW-DF2, 0.49 (43%) in r²SCAN+rVV10, 0.33 (29%) in optB88-vdW and 0.29 (25%) in RPBE. In rev-vdW-DF2, all of them were too strong. RPBE's error is mostly that of NH₃ and two alkanes, which it binds too weakly or not at all. In rev-vdW-DF2, 7 differences between them of over 0.2 eV (0.61 on average) were 25% off, and 100% had the right sign. So rev-vdW-DF2 missed our pass mark (0.2 eV and 25%, with differences under 50% off and 85% right in sign). Trends between faces are barely tested. No measured case had a halogen, a precursor or a large ligand, or was on Mo or a compound.", "In all 26 whole reactions that were checked against tabulated enthalpies (of metal halides, carbonyls and RuO₄), all four methods put the way from the gaseous precursor to the film too far uphill, by a mean 1.6 to 1.9 eV a molecule (47% to 57% of the mean size). Their spread doesn't show this error, and how it's shared among the steps is unknown.", "A random 75 early fragments were searched again, about three times as hard and from another seed. In rev-vdW-DF2 that found a state over 0.1 eV lower (3% of a mean formation energy) in 6 of them, by at most 0.8 eV. The larger ones among them had had about 50 to 65 starts on PET-MAD, where later ones have 112."], "first_starts_that_became_something_else_on_PET-MAD": {"RuOF3* + H*": 35, "RuHF3* + O*": 12, "RuHOF2* + F*": 7}, "formation_energy_eV": {"reaction": "Ru(solid) + 3 HF(g) + H2O(g) → RuHOF3* + 2 H2(g)", "rev-vdW-DF2": -0.09, "r²SCAN+rVV10": -0.6, "optB88-vdW": -0.42, "RPBE": 1.16, "range": "1.76 eV, 310% of their mean size (0.51 eV without RPBE)", "signs": "differ, but only by RPBE's"}, "in_rev-vdW-DF2": {"bonded": "Ru to 3 Ru; F to 1 Ru (×2); H to 1 Ru; O to 2 Ru", "bonds_to_the_slab_Å": {"Ru1–Ru(s)": [2.45, 2.6, 2.61], "F2–Ru(s)": [2.05], "F4–Ru(s)": [2.1], "H5–Ru(s)": [1.88], "O6–Ru(s)": [2.02, 2.08]}, "own_bonds_Å": {"Ru1–F2": 2.38, "Ru1–F3": 1.89, "Ru1–F4": 2.05, "Ru1–H5": 1.67, "Ru1–O6": 2.06}, "bader_charge_e": -1.61, "bader_charges_e": {"Ru1": 1.16, "F2": -0.63, "F3": -0.54, "F4": -0.6, "H5": -0.15, "O6": -0.85}, "work_function_eV": {"clean": 5.3, "with_it": 6.36}, "d_band_centre_of_the_bonded_atoms_when_clean_eV": -1.46, "largest_move_of_a_slab_atom_Å": 0.12, "wavenumbers_cm-1": "70 86 111 136 155 160 184 199 284 291 359 380 441 484 528 601 1011 1578", "poses_and_their_eV_above_it_on_the_structures_mesh": [["Ru to 3 Ru; F to 1 Ru (×2); H to 1 Ru; O to 2 Ru", 0.0], ["Ru to 3 Ru; F to 1 Ru (×2); H to 1 Ru; O to 1 Ru", 0.23], ["Ru to 3 Ru; F to 1 Ru (×2); O to 2 Ru", 0.24], ["Ru to 3 Ru; F to 1 Ru (×3); O to 3 Ru", 0.44]], "structure_Å": "Ru1 0.00 0.00 1.96; F2 2.08 1.15 1.99; F3 0.13 -0.21 3.83; F4 -0.61 1.95 2.15; H5 -1.54 -0.64 1.92; O6 0.76 -1.86 1.53; Ru(s) -1.65 -0.67 0.05; Ru(s) 1.20 -0.69 -0.06; Ru(s) -0.24 1.78 0.09; Ru(s) 2.48 1.67 0.05; Ru(s) -0.23 -2.98 0.08"}, "run_times": ["a search for a fragment's poses with the learned potential PET-MAD (70 atoms): 518 s on 16 vCPUs (Intel Xeon).", "relaxations with a learned potential, and not DFT (70 atoms): 18 s on one shared H100.", "rev-vdW-DF2 relaxation of a slab, 6 runs (64 to 70 atoms): 29 to 467 s each on 16 vCPUs (AMD EPYC, Intel Xeon).", "rev-vdW-DF2 single point on a slab, with a search for lower electronic states, 3 runs (64 to 70 atoms): 16 to 804 s each on 16 vCPUs (AMD EPYC, Intel Xeon).", "r²SCAN+rVV10 single point on a slab, with a search for lower electronic states, 2 runs (64 to 70 atoms): 130 to 351 s each on 16 vCPUs (AMD EPYC, Intel Xeon).", "optB88-vdW single point on a slab, with a search for lower electronic states, 2 runs (64 to 70 atoms): 32 to 76 s each on 16 vCPUs (AMD EPYC, Intel Xeon).", "RPBE single point on a slab, with a search for lower electronic states, 2 runs (64 to 70 atoms): 24 to 39 s each on 16 vCPUs (AMD EPYC).", "rev-vdW-DF2 force constants of an adsorbate by finite differences in the DFT code (70 atoms): 546 s on 16 vCPUs (Intel Xeon)."]}